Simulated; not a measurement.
{"formula": "NaBa3NpO6", "space_group": "R-3c", "property": "magnetic ground state among collinear orders", "method": {"name": "r²SCAN+U (U = 1 eV on Np)", "program": "dft", "known_error": "Our tests don't give its error for the magnetic order of a compound of Np or Pu, and it can choose the wrong order, or give one to a crystal that really has none."}, "notes": ["The moments are spins alone, and a site's is that within a sphere whose radius is about 0.4 of its atom's shortest bond.", "The values with spin–orbit coupling rest on a further run, with no atom moved and the spins started along c. All the others leave it out. A small change in an actinide's spin doesn't show that the coupling matters little.", "The moments on neptunium are the spins alone, without the orbital moment, which opposes the spin and is usually as large or larger. The real moments on neptunium, and their order, may be quite different, or they may vanish.", "With spin–orbit coupling a gap in r²SCAN+U is usually too narrow, so it needn't be nearer the real one than the gap without."], "caution": "Some of these results are doubtful; see the notes after them.", "structure": {"cell": {"a": 10.553, "c": 12.201}, "sites": [["Na", "6a", 0, 0, 0.25], ["Ba", "18e", 0.3472, 0, 0.25], ["Np", "6b", 0, 0, 0], ["O", "36f", 0.0254, 0.1774, 0.3971]], "relaxed_in": "r²SCAN+U (U = 1 eV on Np)", "starting_structure": "a guess, made by putting other elements into another crystal's structure, and relaxing or resizing it with learned potentials"}, "values": {"magnetic_order": "ferromagnetic", "kind_of_order_is_decided_in_this_method": false, "net_moment_μB_per_formula_unit": 2.0, "magnetisation_T": 0.12, "site_moments_μB": {"Np": 1.86, "O": -0.04}, "with_spin_orbit": {"sizes_of_spin_moments_μB": {"Np": 1.75}, "net_spin_moment_μB_per_formula_unit": 1.91}, "without_it_on_the_same_k_points": {"sizes_of_spin_moments_μB": {"Np": 1.86}, "net_spin_moment_μB_per_formula_unit": 2.0}}, "ground_state": {"method": "r²SCAN+U", "program": "dft", "energy_above_hull_meV_per_atom": 0}, "notes_on_the_results": {"notes": ["The lowest orders that were compared lie within 1 meV per magnetic atom of each other, so in this method the crystal would order only below about 10 K, if at all, unless other pairs of spins couple more strongly.", "The magnetic order is undecided, since the lowest states are too close to rank with confidence. One of them has opposed spins and no net moment, and the values are for another.", "This is the lowest state found from seven collinear starts. The gap depends on the order: in r²SCAN+U and on the same k-points, another state, with opposed spins and no net moment, has a gap that is 0.18 eV wider.", "The electrons with a U may settle in several states, and this is the lowest that a search found in this cell."]}}